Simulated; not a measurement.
{"formula": "Mg6InSn", "space_group": "P4/mmm", "property": "relaxed structure and formation energy", "method": {"name": "r²SCAN", "program": "dft", "known_error": "On alloys and other crystals with few anions or none in our tests, it missed measured formation enthalpies by 0.05 eV per atom and volumes by 1.5% on average. Its competing phases and elements may have used any of our builds. Put on one zero, their energies agreed within 0.13 meV per atom in nine of ten, but about one magnetic run in fifty ended in another state."}, "notes": ["A learned potential took the relaxation's first steps, and DFT finished it. No distortion of lower symmetry was looked for, except any that an order of spins or orbitals brings, so the crystal may be unstable against one.", "The values with spin–orbit coupling rest on a further run, with no atom moved. All the others leave it out.", "The hull is built from a list of measured and predicted phases of these elements, in the same method. Most of those were relaxed by a learned potential and then loosely by DFT, which in a few left the potential's cell as it was.", "The states at the Fermi level are averaged over about 0.1 eV.", "A label such as Mg1 counts that element's sites, in the structure's order.", "The formation energy is relative to hcp Mg, tetragonal In and grey Sn.", "Our list of phases has no other structure of this formula, so none was compared.", "r²SCAN puts grey tin, the reference for Sn, about 0.1 eV per atom too far below white tin, the metal (against the real difference in Mehl et al., arXiv:2010.07168). So a metal's formation energy can be about 0.1 eV too high for each Sn atom, as our fit to measured intermetallics also finds, with a wide scatter. That changes its energy above the hull only where elemental Sn is a competing phase."], "values": {"formation_energy_eV_per_atom": -0.123, "energy_above_hull_meV_per_atom": 30, "cohesive_energy_eV_per_atom": 2.11, "band_gap_eV": 0.0, "states_at_fermi_level_per_eV_per_atom": 0.37, "unenhanced_sommerfeld_coefficient_mJ_per_K2_per_mol_of_atoms": 0.88, "density_g_per_cm3": 3.55, "volume_Å3_per_atom": 22.18, "magnetic_order": "none", "formation_energy_with_spin_orbit_eV_per_atom": -0.124, "band_gap_with_spin_orbit_eV": 0.0, "states_at_fermi_level_with_spin_orbit_per_eV_per_atom": 0.38, "dimensions_of_bonding": 3, "is_polar": false, "nearest_neighbours_Å": {"Mg–In": 3.15, "Mg–Mg": 3.15, "Mg–Sn": 3.15}, "neighbours": {"Mg1": "8 Mg at 3.15 Å and 4 In at 3.15 Å [cuboctahedron]", "Mg2": "4 Sn at 3.15 Å and 8 Mg at 3.16 Å", "Mg3": "8 Mg (6 at 3.15 and 2 at 3.16 Å), 2 In at 3.15 Å and 2 Sn at 3.16 Å [cuboctahedron]", "In": "12 Mg at 3.15 Å [cuboctahedron]", "Sn": "12 Mg (4 at 3.15 and 8 at 3.16 Å) [cuboctahedron]"}, "lowest_mixture_of_other_formulas": [{"formula": "Mg3In", "space_group": "Pm-3m", "share_of_atoms": 0.5, "formation_energy_eV_per_atom": -0.111, "structure_is_from": "the Materials Project"}, {"formula": "Mg2Sn", "space_group": "Fm-3m", "share_of_atoms": 0.375, "formation_energy_eV_per_atom": -0.26, "structure_is_from": "the Materials Project"}, {"formula": "Mg", "share_of_atoms": 0.125}], "energy_above_that_mixture_meV_per_atom": 30}, "structure": {"cell": {"a": 4.458, "c": 8.926}, "sites": [["Mg", "1a", 0, 0, 0], ["Mg", "1b", 0, 0, 0.5], ["Mg", "4i", 0, 0.5, 0.2486], ["In", "1c", 0.5, 0.5, 0], ["Sn", "1d", 0.5, 0.5, 0.5]], "relaxed_in": "r²SCAN", "before_relaxation": {"source": "a calculated one from the Alexandria database", "space_group": "P4/mmm", "cell": {"a": 4.507, "c": 8.95}, "sites": [["Mg", "1a", 0, 0, 0], ["Mg", "1b", 0, 0, 0.5], ["Mg", "4i", 0, 0.5, 0.2492], ["In", "1c", 0.5, 0.5, 0], ["Sn", "1d", 0.5, 0.5, 0.5]]}}, "notes_on_the_results": {"notes": ["The relaxed crystal is itself among the listed phases, one from Alexandria.", "No moments survive from a start with parallel spins."]}, "run_times": {"relaxation_and_ground_state": ["The learned potential PET-MAD, first guess at the structure, which DFT may not use (8 atoms): 10 s on 4 vCPUs (AMD EPYC).", "r²SCAN single point, 4 runs (8 atoms): from 8 s (75 k-points, spin-polarised) to 15 s (486 k-points) on 4 vCPUs (AMD EPYC), summing to 46 s.", "r²SCAN relaxation (8 atoms, 216 k-points, 5 steps): 13 s on 4 vCPUs (AMD EPYC).", "r²SCAN relaxation (8 atoms, 486 k-points, 4 steps): 9 s on 16 vCPUs (AMD EPYC).", "r²SCAN single point with band energies (8 atoms, 294 k-points, bands at 126 k-points): 13 s on 4 vCPUs (AMD EPYC).", "r²SCAN single point with density of states (8 atoms, 128 k-points, 1,024-point k-mesh for the density of states): 17 s on 4 vCPUs (AMD EPYC).", "r²SCAN+SOC single point with density of states (8 atoms, 128 k-points, 1,024-point k-mesh for the density of states): 17 s on 16 vCPUs (AMD EPYC).", "Together these used 14 vCPU-minutes."]}}